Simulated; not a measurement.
{"formula": "Zn3AsICl2", "space_group": "Pm", "property": "refractive index and optical absorption", "method": {"name": "r²SCAN+rVV10 by independent particles, moved to HSE06's gap, without excitons, local fields, phonons or spin–orbit coupling", "program": "dft", "known_error": "In our tests on 54 crystals with direct gaps over 1.2 eV, it missed the refractive index measured below the gap by 3% on average, while Abbe numbers were about a quarter too high, and absorption near the edge was often only half the measured."}, "notes": ["If p, d or f levels of I form a band edge, spin–orbit coupling mixes them, which can shrink the spread between polarisations.", "The onsets share the error of HSE06's gap. In our tests on 150 semiconductors to which it gave 1 to 4 eV, HSE06 missed the measured gap by 0.3 eV on average, and was up to about 1 eV too narrow in ionic ones.", "The remaining notes are on the crystal's structure and ground state.", "The gap in r²SCAN+rVV10 is typically 20 to 30% too narrow, by our tests."], "structure": {"cell": {"a": 6.708, "b": 4.096, "c": 6.792, "beta": 94.98}, "sites": [["Zn", "1a", 0, 0, 0], ["Zn", "1a", 0.2718, 0, 0.5125], ["Zn", "1b", 0.4528, 0.5, 0.9682], ["As", "1a", 0.3075, 0, 0.8609], ["I", "1b", 0.4881, 0.5, 0.3771], ["Cl", "1a", 0.9654, 0, 0.3336], ["Cl", "1b", 0.808, 0.5, 0.9087]], "relaxed_in": "r²SCAN+rVV10", "starting_structure": "a calculated one, made by putting other elements into a structure from the Materials Project or the Crystallography Open Database and relaxing it with the learned potential PET-OMat"}, "values": {"refractive_index_at_long_wavelengths": 2.18, "electronic_permittivity": 4.77, "refractive_index_at_589_nm": 2.31, "refractive_index_at_589_nm_by_polarisation": {"at 20° from a": 2.2, "at 15° from c": 2.33, "along b": 2.38}, "birefringence_at_long_wavelengths": 0.12, "birefringence_at_589_nm": 0.178, "abbe_number": null, "onset_of_direct_absorption_at_1_per_μm_eV": 2.62, "onset_above_band_gap_eV": 0.34, "onset_of_direct_absorption_at_10_per_μm_eV": 3.73, "direct_absorption_at_589_nm_per_μm": 0, "efficiency_of_an_ideal_solar_cell_0.5_μm_thick_by_direct_absorption_percent": 10.5}, "ground_state": {"method": "r²SCAN+rVV10", "program": "dft", "energy_above_hull_meV_per_atom": 15, "magnetic_order": "none"}, "notes_on_the_results": {"notes": ["Every transition is moved up by 0.57 eV, which makes the least direct gap 2.28 eV, as in HSE06. That is also its band gap.", "The transition across r²SCAN+rVV10's least direct gap, at Γ, is allowed: its Kane energy 2|p|²/m is 1.48 eV, as a mean over polarisations.", "Direct absorption that is under 1 per μm, but can still matter in a thick piece, begins at the least direct gap of 2.28 eV.", "Some polarisation reaches 1 per μm at 2.31 eV, and at 3.32 eV all of them do, a spread of 1.01 eV. The first polarisation lies along b and the last at 38° from a, 90° apart.", "Up to 9 eV, the mean ε₂, smoothed by 0.1 eV, has peaks of 7.1 at 5.9 eV and 5.8 at 7.2 eV.", "The mean index rises by 0.0981 from 656 to 486 nm, for an Abbe number of 13.3, which doesn't count, since the crystal absorbs at or near those wavelengths.", "Sunlight (AM1.5G) offers 9.3 mA/cm² above the band gap of 2.28 eV, of which a film 500 nm thick on a mirror, with no reflection at its front, absorbs 5.8. With only the radiative loss of a perfect absorber with that gap, a film's efficiency would be 10.5%."]}, "run_times": {"this_property": ["HSE06 single point with band energies (7 atoms, 54 k-points, bands at 3 k-points): 12 s on 16 vCPUs (AMD EPYC).", "r²SCAN+rVV10 single point with independent-particle optics (7 atoms, 90 k-points, 45-point k-mesh for the optics, 75 bands, k·p interpolation between the k-points): 49 s on 4 vCPUs (Intel Xeon).", "r²SCAN+rVV10 single point with independent-particle optics (7 atoms, 90 k-points, 1 k-point for the optics, 14 empty bands): 39 s on 4 vCPUs (Intel Xeon).", "Together these used 9.1 vCPU-minutes."]}}